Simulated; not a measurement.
{"formula": "SrCa2Te3", "space_group": "Immm", "property": "point defect", "of": {"defect": "Sr on Ca's site"}, "method": {"name": "r²SCAN+rVV10 supercell at one k-point, searched from several starting structures in PBEsol, corrected for its size, and set against HSE06's band edges", "program": "VASP 6.6.1, with our DFT code for the band edges and the permittivity, and pydefect 0.10.1 for the correction"}, "notes": ["Charges from +2 to −2 were calculated, in a supercell of 48 atoms whose images lie 11.2 Å apart. There, at one mean-value k-point, away from Γ, VASP relaxed 15 defect structures with PBEsol, and then, with r²SCAN+rVV10, the best at each charge that the defect held. A relaxation stops, often at its first step in the second functional, once it is predicted to gain under 4 meV more in the first or 8 meV in the second, and that gain is counted. One that runs out of steps may have up to 50 meV left. The size correction (after Kumagai and Oba) uses a static permittivity of 11.0 to 11.6 by axis.", "An electron that might trap itself beside it wasn't sought. Only the nearest neighbours are listed, so longer bonds may be left out.", "The remaining notes are on the crystal's structure and ground state.", "The gap in r²SCAN+rVV10 is typically 20 to 30% too narrow, by our tests.", "With spin–orbit coupling a gap in r²SCAN+rVV10 is usually too narrow, so it needn't be nearer the real one than the gap without."], "values": {"host_band_gap_eV": 2.33, "stable_charges": [0], "transition_levels": [], "formation_energy_with_fermi_level_at_valence_band_top_eV": {"0": 0.05}, "formation_energy_with_fermi_level_in_mid_gap_eV": 0.05, "growth_for_these_energies": {"favours_the_defect": "most", "chemical_potentials_from_elements_at_0_K_eV": {"Sr": -0.23, "Ca": 0.0}, "in_equilibrium_with": ["the phases into which the crystal would decompose, in its place", "solid CaTe from the Materials Project", "solid SrTe from the Materials Project"]}}, "structure": {"cell": {"a": 4.561, "b": 6.472, "c": 13.688}, "sites": [["Sr", "2a", 0, 0, 0], ["Ca", "4i", 0, 0, 0.3345], ["Te", "2d", 0.5, 0, 0.5], ["Te", "4j", 0.5, 0, 0.1738]], "relaxed_in": "r²SCAN+rVV10", "starting_structure": "a calculated one from the Alexandria database"}, "ground_state": {"method": "r²SCAN+rVV10", "program": "our DFT code", "energy_above_hull_meV_per_atom": 11, "magnetic_order": "none"}, "notes_on_the_results": {"notes": ["Aligned by the mean electrostatic potential, HSE06's valence-band top lies 0.24 eV below r²SCAN+rVV10's, and its conduction-band bottom 0.16 eV above r²SCAN+rVV10's, whose gap is 1.92 eV with the supercell's settings. These values leave out spin–orbit coupling, which narrows the ground state's gap by 0.27 eV. Unless it is said below, a deep level stays put while those edges move, so its depth changes by that edge's shift.", "The defect is neutral at every Fermi level, with no level in the gap.", "At a charge of 0, it has 6 Te at 3.25 to 3.30 Å, where Ca had 6 Te at 3.17 to 3.24 Å.", "These energies put the crystal 11 meV per atom above its competing phases of other formulas, which is within the functional's error, so it is taken as level with them, which narrows the chemical potentials' range or fixes them."], "on_the_method": {"known_error": "This sort of defect wasn't checked systematically, but donors' levels deeper than 0.1 eV were 0.4 eV from measured ones on average, and anion vacancies' 0.6 eV; formation energies were 0.5 eV off for Schottky and Frenkel pairs, nearly all in halides, and a like calculation of neutral oxygen vacancies was 0.8 eV off."}}, "run_times": {"this_property": ["Our DFT code, r²SCAN single point, 2 runs (6 atoms): 6 s (48 k-points) and 11 s (192 k-points) on 4 vCPUs (AMD EPYC).", "Our DFT code, r²SCAN single point with band energies, 3 runs (6 atoms, 48 k-points): from 11 s (bands at 18 k-points) to 15 s (bands at 38 k-points) on 4 vCPUs (AMD EPYC), summing to 39 s.", "Our DFT code, HSE06 single point with band energies (6 atoms, 48 k-points, bands at 2 k-points): 47 s on 16 vCPUs (Intel Xeon).", "Our DFT code, r²SCAN single point with band energies (6 atoms, 135 k-points, bands at 4 k-points): 7 s on 4 vCPUs (Intel Xeon).", "Our DFT code, r²SCAN DFPT Γ-point phonons, permittivity and Born charges with their ground state (6 atoms, 72 k-points, further k-points of its own for the field's response): 32 s on 16 vCPUs (Intel Xeon).", "pydefect, finite-size charge corrections, 14 runs: 1 to 3 s each on 4 vCPUs (AMD EPYC), summing to 32 s.", "Its runs, timed or not, include those on the perfect crystal, and any on an element, but not those behind its hull of competing phases."]}}